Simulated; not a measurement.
{"formula": "HoWB4", "space_group": "Pbam", "property": "vacancy", "of": {"defect": "W vacancy", "charge": 0}, "method": {"name": "r²SCAN supercell, relaxed in a fixed cell", "program": "our DFT code", "known_error": "In 25 pure metals the vacancy's energy was 0.3 eV from the measured one on average and up to 1.1 eV off, and five vacancies other than O's in compounds with a gap were 0.2 to 1.1 eV too low; no alloy or metallic compound was checked, and of magnetic compounds only two oxides, whose O vacancies were 0.3 and 0.9 eV too high."}, "notes": ["It is in a supercell of 96 atoms that repeats every 9.4 Å.", "The 4f electrons of Ho are held in the core, so a vacancy's electrons or holes can't change their number here. If they do in the real crystal, the vacancy takes less energy.", "In the compound the chemical potential of W is at most its element's, and wherever it is lower, the vacancy costs less by as much.", "This functional tends to spread holes that may really be localised, with a distortion and a deep level, and no starting structure was made to localise a single one.", "Only the neutral defect was calculated, though in a crystal with a gap a charged one may cost less.", "The values leave out spin–orbit coupling.", "The remaining notes are on the crystal's structure and ground state.", "Ho is calculated as trivalent, with its 4f electrons held in the core, so their moment and levels are left out. Its PAW file is pslibrary's, regenerated with an added f projector that was set by agreement with VASP.", "In an intermetallic compound, boride, carbide or silicide of a transition metal, the gap in r²SCAN can be too wide as well as too narrow.", "The ground state's values with spin–orbit coupling are our DFT code's without it, plus the changes that VASP finds in r²SCAN, since our DFT code can't add it with our PAW files that hold 4f electrons in the core."], "structure": {"cell": {"a": 6.009, "b": 11.61, "c": 3.608}, "sites": [["Ho", "4g", 0.1275, 0.1493, 0], ["W", "4g", 0.1303, 0.4159, 0], ["B", "4h", 0.0236, 0.6935, 0.5], ["B", "4h", 0.114, 0.5475, 0.5], ["B", "4h", 0.1335, 0.9681, 0.5], ["B", "4h", 0.213, 0.8136, 0.5]], "relaxed_in": "r²SCAN", "starting_structure": "a calculated one from the Materials Project"}, "values": {"formation_energy_with_its_atom_put_in_its_element_eV": 3.41, "the_same_with_no_atom_moved_eV": 3.85, "element_as": "bcc W (space group Im-3m)", "change_of_net_moment_without_4f_moments_muB": 0.0}, "ground_state": {"method": "r²SCAN", "program": "our DFT code", "energy_above_hull_meV_per_atom": 0, "magnetic_order_without_4f_moments": "none"}, "notes_on_the_results": {"notes": ["Relaxing moves the nearest atoms: 10 B by between 0.05 Å inwards and 0.06 Å outwards; 1 W by 0.12 Å inwards.", "The crystal's gap in r²SCAN is 0.27 eV, and the vacancy leaves 2.0 holes in the valence band or near it. Electrons or holes crowd the band of so small a cell, and an estimate of that, 0.04 eV, has been taken off the energy.", "A learned potential (PET-OMat) gave DFT its first guess, and found no other low minimum by pushing the atoms around this vacancy."]}, "run_times": {"this_property": ["The learned potential PET-OMat, relaxations of a supercell with a vacancy (95 atoms, 1 defect position): 75 s on 16 vCPUs (AMD EPYC).", "Our DFT code, r²SCAN relaxation in a fixed cell, 2 runs (8 k-points, 5 steps): 27 s (96 atoms) and 48 s (95 atoms) on 16 vCPUs (Intel Xeon).", "Our DFT code, r²SCAN single point, 4 runs (95 atoms): from 20 s (8 k-points) to 90 s (36 k-points) on 16 vCPUs, summing to 4.5 min.", "Our DFT code, r²SCAN single point, 2 runs (24 atoms): 19 s (32 k-points) and 42 s (144 k-points) on 4 vCPUs (Intel Xeon).", "Together these used 1.9 vCPU-hours.", "Its runs, timed or not, include those on the perfect crystal, but not any shared ones behind its element's energy."]}}